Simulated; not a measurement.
{"formula": "NaIr3B2", "space_group": "P6/mmm", "property": "plasma frequency and Fermi velocity", "method": {"name": "r²SCAN", "program": "The DFT code and BoltzTraP2 26.3.1", "known_error": "In our tests on 28 metals, its plasma frequencies missed the measured ones by 13% in the median and were mostly too high, most of all in the magnets Fe and FeSn, at 1.7 and 2.6 times the measured."}, "notes": ["BoltzTraP2 interpolated the bands from 1288 irreducible k-points. The sums over the Fermi surface are at 300 K, without spin–orbit coupling. The plasma frequency is Drude's, unscreened. All electrons are taken to have one mean free path λ, which isn't calculated. Correlations that make electrons heavier are left out."], "values": {"plasma_frequency_eV": 5.35, "rms_fermi_velocity_1e5_m_per_s": 6.15, "resistivity_times_mean_free_path_1e-16_ohm_m2": 12.6, "lowest_plasma_frequency_eV": 4.73, "highest_plasma_frequency_eV": 6.41, "resistivity_times_mean_free_path_along_best_axis_1e-16_ohm_m2": 8.62, "resistivity_times_mean_free_path_along_worst_axis_1e-16_ohm_m2": 16.3}, "structure": {"cell": {"a": 5.628, "c": 2.845}, "sites": [["Na", "1a", 0, 0, 0], ["Ir", "3g", 0.5, 0, 0.5], ["B", "2c", "1/3", "2/3", 0]], "relaxed_in": "r²SCAN", "starting_structure": "a calculated one, made by putting other elements into a structure from the Materials Project or the Crystallography Open Database and relaxing it with the learned potential PET-OMat"}, "ground_state": {"method": "r²SCAN", "program": "dft", "energy_above_hull_meV_per_atom": 14, "magnetic_order": "none"}, "notes_on_the_results": {"notes": ["The plasma frequency is 4.73 eV in the ab plane and 6.41 along c, with a root mean square of 5.35. On their own k-mesh, these sums have 0.38 states per eV and atom at the Fermi level.", "The resistivity times λ is 16.3 × 10⁻¹⁶ Ω m² in the ab plane and 8.62 along c, with a harmonic mean of 12.6."]}, "run_times": {"this_property": ["r²SCAN single point with band energies, 5 runs (6 atoms, 686 k-points): from 4 s (bands at 228 k-points) to 9 s (bands at 320 k-points) on 4 vCPUs (AMD EPYC), summing to 36 s.", "r²SCAN single point with band energies, 2 runs (6 atoms, 686 k-points): 4 s (bands at 510 k-points) and 11 s (bands at 1,288 k-points) on 16 vCPUs.", "BoltzTraP2, band interpolation and Boltzmann transport, 4 runs (6 atoms): from 7 s (5 bands, 228 irreducible k-points) to 19 s (5 bands, 1,288 irreducible k-points) on 4 vCPUs (AMD EPYC), summing to 46 s.", "Together these used 9.5 vCPU-minutes."]}}